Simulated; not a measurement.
{"formula": "NpAl3", "space_group": "Pm-3m", "property": "optical response and colour of a metal", "method": {"name": "r²SCAN", "program": "dft", "known_error": "In our tests on 21 metals, its reflectance near 633 nm missed the measured one by 4 percentage points in the median, but by 19 to 28 in copper, TiN and AuAl₂, and in an earlier test by 38 in VN."}, "notes": ["The spectrum is that of independent particles, without local fields or spin–orbit coupling. The free electrons' damping isn't calculated, but taken as 0.1 eV. The transitions between bands are smeared by 0.1 eV, and their lifetimes, which would smooth peaks and dips, are left out.", "A reflectance is a flat surface's at normal incidence, and the colour is that of its mirror reflection in daylight. They and ε are means over polarisations. The film is free-standing and has that mean ε, and the sunlight is AM1.5G. The sphere is far smaller than the wavelength, and a value for a range is a mean over photon energy. The dip is the lowest clear local minimum from 390 to 750 nm, and its place is only rough.", "The lowest plasmon is taken as the first energy at which ε₁ rises through zero with an ε₂ under 2, or under 5 if that zero is sharp. The strongest peak of energy loss can lie far higher. Over 8 eV ε₁ often grazes zero, so the plasmon can be many eV wide, and another zero could have counted. Its energy hasn't been tested against measurement.", "The remaining notes are on the crystal's structure and ground state.", "A real form can lie above another if it is made at high pressure or temperature. DFT can also misrank two forms, as r²SCAN puts rutile above anatase, and hcp Co above bcc.", "A partly filled 5f shell has several states in r²SCAN, and a calculation can end in one that is up to 0.1 eV per atom above the lowest, with another gap and another ranking of the magnetic orders. In our tests, r²SCAN's volumes for metals with moments on uranium, plutonium or americium ran from 6% too small to 15% too large.", "The ground state's moments on neptunium are the spins alone, without the orbital moments that spin–orbit coupling brings. The real moments on neptunium, and their order, may be quite different, and in many such metals they vanish.", "DFT can miss strong correlation in the 5f bands of neptunium, so the real states at the Fermi level may be quite different.", "r²SCAN can give a metal moments that are too large, or that the real one lacks, and can choose the wrong order."], "caution": "Some of these results are doubtful; see the notes after them.", "values": {"unscreened_plasma_energy_of_free_electrons_eV": 3.66, "lowest_plasmon_eV": 15.55, "interband_onset_eV": null, "reflectance_percent": {"450 nm": 55, "550 nm": 56, "633 nm": 54, "650 nm": 54}, "permittivity_at_633_nm": {"ε1": 4.8, "ε2": 24}, "dip_in_reflectance": {"wavelength_nm": 720, "reflectance_percent": 53}, "interband_ε2": {"0.5 eV": 91, "0.75 eV": 41, "1 eV": 25, "1.25 eV": 24, "1.5 eV": 22, "2 eV": 24, "3 eV": 17, "5 eV": 9.8}, "colour_CIELAB": {"L*": 79, "a*": -2, "b*": 0, "C*": 2}, "sunlight_absorbed_by_an_opaque_piece_percent": 42, "daylight_through_a_10_nm_film_percent": 18, "width_of_hyperbolic_range_eV": null, "absorption_of_a_small_sphere_in_water_um2_per_um3": {"400 to 700 nm": 13, "700 to 1350 nm": 5.5}, "mean_interband_ε2_from_800_to_2500_nm": 35}, "structure": {"cell": {"a": 4.267}, "sites": [["Np", "1a", 0, 0, 0], ["Al", "3c", 0, 0.5, 0.5]], "relaxed_in": "r²SCAN", "starting_structure": "a calculated one from the Materials Project"}, "ground_state": {"method": "r²SCAN", "program": "dft", "energy_above_hull_meV_per_atom": 30, "magnetic_order": "antiferromagnetic"}, "notes_on_the_results": {"notes": ["The free electrons' plasma energy is 3.66 eV (3.9 along a, 3.5 along c and 3.5 along b). The mean ε₁ first rises through zero at 1.18 eV, but with an ε₂ of 25 that is too damped to count as a plasmon. The lowest zero that is sharp, or has little loss, is the plasmon at 15.55 eV.", "The mean ε₂ of the transitions between bands is already over 1 at 0.3 eV, the lowest energy that is looked at, so no onset is given. A clear window, in which it stays under 1 just above the plasmon, is looked for only where the plasmon lies under 5 eV.", "The absorption of a small sphere of it in water has no strong, clear peak between 0.5 and 5 eV, but rises to 53 μm² per μm³ by 5 eV. The sphere's plasmon needs ε₁ near −3.5 and a small ε₂.", "From 1.11 eV to 1.50 eV, ε₁ is negative for one polarisation and positive for another, and that is the widest of several such stretches. But to count as hyperbolic it has to be larger in size than ε₂ in both, and no such range is 0.05 eV wide. Within that stretch it comes nearest at 1.22 eV, where ε is −3.2 + 26i along a and 2.9 + 24i at 45° from c.", "These are the figures of the magnetic order that is given, and can change much with that order. The plasma energy and colour can be far off if the moments are false. Correlation, which makes the electrons of a narrow f band heavier, is left out, so the real plasma energies are probably lower. Its magnetic order, with its orbitals, has less symmetry than the structure, and so adds to any difference between polarisations. Domains, or warmth, would average that part out. r²SCAN misplaces the f levels of Np, so the transitions from or to them are unreliable.", "The order of its spins splits polarisations that the structure makes alike, so its contrast between polarisations and any hyperbolic range may owe something to that order, and aren't given as values.", "The remaining notes are on the crystal's structure and ground state.", "The crystal lies 30 meV per atom above another structure of this formula, one from the Materials Project in space group P6_3/mmc.", "In its magnetic order, a distortion strains the crystal by up to 0.6%, which is averaged out in the structure that is given."]}, "run_times": {"this_property": ["r²SCAN single point with independent-particle optics (8 atoms, 512 k-points, 70 empty bands, spin-polarised): 15 min on 4 vCPUs (AMD EPYC)."]}}